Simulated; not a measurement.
{"formula": "Mg6RhAg3", "space_group": "P2_1/m", "property": "orbital make-up of the electronic states", "method": {"name": "r²SCAN, with Löwdin's projections of the states", "program": "our DFT code", "known_error": "In our tests on 61 crystals, our DFT code and VASP agreed within 0.05 eV on a centre and 1 point on a share nine times in ten, but another choice of orbitals often changes a share by 10 to 60% of itself, and typically moves a centre by 0.1 eV, or by 0.3 for an early metal's d and 0.7 for a metal's p."}, "notes": ["Our DFT code projects the states on free atoms' orbitals, made orthogonal by Löwdin's method, and our own script averages over energy, so counts and shares are approximate.", "A shell's centre is the mean energy of the middle 80% of its filled states, over all its element's atoms, and its marks are the means around their 10% and 90% points. Its count includes its share of the bonds, so a formally empty shell has one too.", "Energies are from the Fermi level, and states are counted down to −12 eV. A shell may have gaps between its marks, so its centre is a mean and needn't be a level. Weight in a distant band can pull a mark far out, and the centre too.", "Densities of states are of both spins, and are converged to about 5%, except beside narrow peaks and in dips. Those at the Fermi level are averaged over about 0.1 eV, so beside a steep edge they take in its tail."], "caution": "Some of these results are doubtful; see the notes after them.", "structure": {"cell": {"a": 8.066, "b": 4.641, "c": 9.936, "beta": 105.99}, "sites": [["Mg", "2e", 0.0386, 0.25, 0.4036], ["Mg", "2e", 0.2749, 0.25, 0.9969], ["Mg", "2e", 0.3554, 0.25, 0.2973], ["Mg", "2e", 0.4334, 0.25, 0.6103], ["Mg", "2e", 0.6421, 0.25, 0.1773], ["Mg", "2e", 0.8525, 0.25, 0.8149], ["Rh", "2e", 0.5537, 0.25, 0.8884], ["Ag", "2e", 0.1463, 0.25, 0.7076], ["Ag", "2e", 0.7433, 0.25, 0.5114], ["Ag", "2e", 0.9513, 0.25, 0.103]], "relaxed_in": "r²SCAN", "starting_structure": "a calculated one from the Alexandria database"}, "values": {"filled_shells": {"Rh 4d": {"electrons_per_atom": 9.0, "centre_eV": -2.01, "lower_mark_eV": -3.1, "upper_mark_eV": -1.1}, "Ag 4d": {"electrons_per_atom": 9.9, "centre_eV": -5.38, "lower_mark_eV": -5.9, "upper_mark_eV": -4.7}}, "states_at_the_fermi_level_per_eV_per_atom": 0.32, "mean_states_per_eV_per_atom_in_ranges_from_the_fermi_level": {"−1.5 to 0 eV": 0.41, "−0.3 to 0 eV": 0.34, "0 to 0.3 eV": 0.31, "0 to 1.5 eV": 0.28}, "shares_at_the_fermi_level_percent": {"Rh 4d": 14, "Ag 4d": 3, "the rest": 83}, "states_at_the_fermi_level_per_eV_per_atom_of_its_element": {"Rh 4d": 0.45, "Ag 4d": 0.028}}, "ground_state": {"method": "r²SCAN", "program": "our DFT code", "energy_above_hull_meV_per_atom": 26, "magnetic_order": "none"}, "notes_on_the_results": {"notes": ["Within 1.5 eV of the Fermi level the density of states, per eV and atom and averaged over about 0.1 eV, is highest (0.71) at the lower end of that range. Within 1.5 eV of the Fermi level it is lowest (0.23) at +1.25 eV.", "The rest of the states lies in shells that aren't named, such as most elements' outer s, or in no orbital, as between the atoms. At the Fermi level it is so large that the named shells are a poor description. Most metals' empty p shells aren't projected on, so their neighbours' counts and shares take in part of that weight."]}, "run_times": {"this_property": ["Our DFT code, r²SCAN single point with density of states (20 atoms, 160 k-points, 882-point k-mesh for the density of states): 2.4 min on 16 vCPUs (Intel Xeon)."]}}